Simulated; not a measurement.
{"formula": "ZnSb4(NH3)6S7", "space_group": "P-1", "property": "spin–orbit splittings at the band edges", "method": {"name": "r²SCAN with spin–orbit coupling", "program": "dft", "known_error": "In our tests on 11 semiconductors with no atom heavier than tellurium, r²SCAN's split-off energies were typically 5% under the measured ones (in Carrier and Wei, arXiv:cond-mat/0403409), while its gaps are usually too narrow, and its spin splittings have had only one test against measurement (Sakano et al., arXiv:1205.3005)."}, "notes": ["The bands, and so the gap, were made self-consistent with spin–orbit coupling, with no atom moved.", "The crystal has an inversion, which with time reversal keeps every level twofold, so no band's spins are split.", "Coordinates of k are in the reciprocal axes of the conventional cell.", "The remaining notes are on the crystal's structure and ground state.", "The gap in r²SCAN+rVV10 is typically 20 to 30% too narrow, by our tests."], "values": {"r²SCAN_gap_without_the_coupling_eV": 2.07, "r²SCAN_gap_with_the_coupling_eV": 2.03, "valence_top_at": "near k = (0.31, 0.37, −0.25)", "conduction_bottom_at": "zone-boundary point k = (0, 0.5, −0.5)", "valence_spin_splitting_meV": 0, "valence_spin_splitting_coefficient_α_eV_Å": 0, "conduction_spin_splitting_meV": 0, "conduction_spin_splitting_coefficient_α_eV_Å": 0}, "structure": {"cell": {"a": 7.16, "b": 11.677, "c": 12.421, "alpha": 104.56, "beta": 89.63, "gamma": 99.84}, "sites": [["Zn", "2i", 0.17, 0.2453, 0.3397], ["Sb", "2i", 0.1864, 0.216, 0.815], ["Sb", "2i", 0.2626, 0.5238, 1.0025], ["Sb", "2i", 0.2839, 0.7016, 0.2865], ["Sb", "2i", 0.3772, 0.8851, 0.0635], ["N", "2i", -0.0069, 0.3736, 0.3124], ["N", "2i", 0.0883, 0.8644, 0.6249], ["N", "2i", 0.1366, 0.1481, 0.1628], ["N", "2i", 0.2091, 0.3485, 0.5111], ["N", "2i", 0.3493, 0.1233, 0.372], ["N", "2i", 0.4279, 0.3593, 0.3076], ["H", "2i", 0.0664, 0.1923, 0.1198], ["H", "2i", 0.0503, 0.6293, 0.7664], ["H", "2i", 0.0676, 0.9341, 0.5937], ["H", "2i", 0.0658, 0.4585, 0.3456], ["H", "2i", 0.122, 0.3109, 0.5629], ["H", "2i", 0.1245, 0.6353, 0.6418], ["H", "2i", 0.0624, 0.0629, 0.1471], ["H", "2i", 0.1611, 0.8124, 0.5666], ["H", "2i", 0.1772, 0.8998, 0.6932], ["H", "2i", 0.1849, 0.4336, 0.5203], ["H", "2i", 0.2645, 0.1451, 0.1269], ["H", "2i", 0.2768, 0.0408, 0.3744], ["H", "2i", 0.3452, 0.3562, 0.5401], ["H", "2i", 0.4167, 0.4481, 0.332], ["H", "2i", 0.4478, 0.1068, 0.3132], ["H", "2i", 0.4237, 0.1583, 0.4461], ["H", "2i", 0.4673, 0.651, 0.6424], ["H", "2i", 0.4731, 0.3427, 0.2281], ["S", "2i", 0.0336, 0.6481, 0.9799], ["S", "2i", 0.0579, 0.8429, 0.3471], ["S", "2i", 0.2806, 0.4235, 0.8005], ["S", "2i", 0.3048, 0.6394, 0.4513], ["S", "2i", 0.344, 0.9483, 0.8864], ["S", "2i", 0.4362, 0.1329, 0.6915], ["S", "2i", 0.4663, 0.2835, 0.0151]], "relaxed_in": "r²SCAN+rVV10", "starting_structure": "a calculated one from the Materials Project"}, "ground_state": {"method": "r²SCAN+rVV10", "program": "dft", "energy_above_hull_meV_per_atom": 0, "magnetic_order": "none"}, "notes_on_the_results": {"notes": ["Without the coupling, neither edge is a threefold level that lies clear of the other bands, so no split-off energy is given."]}, "run_times": {"this_property": ["r²SCAN single point, 2 runs (72 atoms): 12 s (12 k-points) and 26 s (48 k-points) on 16 vCPUs.", "r²SCAN single point with band energies, 4 runs (72 atoms, 12 k-points): from 18 s (bands at 15 k-points) to 69 s (bands at 69 k-points) on 16 vCPUs (AMD EPYC), summing to 3.2 min.", "r²SCAN+SOC single point with band energies (72 atoms, 12 k-points, with a search for the band edges over many further k-points): 67 s on 16 vCPUs (AMD EPYC).", "Together these used 80 vCPU-minutes."]}}